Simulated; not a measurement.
{"formula": "La2Pd5Ge", "space_group": "I4mm", "property": "optical response and colour of a metal", "method": {"name": "r²SCAN", "program": "dft", "known_error": "In our tests on 21 metals, its reflectance near 633 nm missed the measured one by 4 percentage points in the median, but by 19 to 28 in copper, TiN and AuAl₂, and in an earlier test by 38 in VN."}, "notes": ["The spectrum is that of independent particles, without local fields or spin–orbit coupling. The free electrons' damping isn't calculated, but taken as 0.1 eV. The transitions between bands are smeared by 0.1 eV, and their lifetimes, which would smooth peaks and dips, are left out.", "A reflectance is a flat surface's at normal incidence, and the colour is that of its mirror reflection in daylight. They and ε are means over polarisations. The film is free-standing and has that mean ε, and the sunlight is AM1.5G. The sphere is far smaller than the wavelength, and a value for a range is a mean over photon energy.", "r²SCAN misplaces the f levels of La, so the transitions from or to them are unreliable."], "caution": "Some of these results are doubtful; see the notes after them.", "values": {"unscreened_plasma_energy_of_free_electrons_eV": null, "polarisation_of_plasmon_and_onset": "none, as they are those of the mean ε", "lowest_plasmon_eV": null, "interband_onset_eV": null, "reflectance_percent": {"450 nm": 43, "550 nm": 51, "633 nm": 51, "650 nm": 52}, "permittivity_at_633_nm": {"ε1": 1.5, "ε2": 18}, "interband_ε2": {"0.5 eV": 37, "0.75 eV": 45, "1 eV": 42, "1.25 eV": 35, "1.5 eV": 27, "2 eV": 18, "3 eV": 13, "5 eV": 8.9}, "colour_CIELAB": {"L*": 76, "a*": -2, "b*": 7, "C*": 7}, "sunlight_absorbed_by_an_opaque_piece_percent": 46, "daylight_through_a_10_nm_film_percent": 26, "width_of_hyperbolic_range_eV": 0.0, "absorption_of_a_small_sphere_in_water_um2_per_um3": {"400 to 700 nm": 16, "700 to 1350 nm": 4.6}, "mean_interband_ε2_from_800_to_2500_nm": 38}, "structure": {"cell": {"a": 6.157, "c": 8.559}, "sites": [["La", "4b", 0, 0.5, 0], ["Pd", "2a", 0, 0, -0.0017], ["Pd", "8c", 0.222, 0.222, 0.7454], ["Ge", "2a", 0, 0, 0.3059]], "relaxed_in": "r²SCAN", "starting_structure": "a calculated one from the Alexandria database"}, "ground_state": {"method": "r²SCAN", "program": "dft", "energy_above_hull_meV_per_atom": 88, "magnetic_order": "none"}, "notes_on_the_results": {"notes": ["In this method it is a semimetal, whose few free carriers depend on how the Fermi level is smeared. Their plasma energy comes out about 1.4 eV (1.4 across c and 1.3 along c), which is too rough to count as a value, and the plasmon gets none either.", "Up to 8 eV, the mean ε₂ of the transitions between bands has a local peak of 50 at 0.8 eV. It is already over 1 at 0.3 eV, the lowest energy that is looked at, so no onset is given.", "At 633 nm, depending on the polarisation, it reflects 51% across c and 49% along c, a contrast of 2 points.", "The absorption of a small sphere of it in water has no strong, clear peak between 0.5 and 5 eV, but rises to 57 μm² per μm³ by 5 eV. The sphere's plasmon needs ε₁ near −3.5 and a small ε₂.", "From 3.45 eV to 4.05 eV, ε₁ is negative for one polarisation and positive for another, and that is the widest of several such stretches. But to count as hyperbolic it has to be larger in size than ε₂ in both, and no such range is 0.05 eV wide. Within that stretch it comes nearest at 3.56 eV, where ε is −0.72 + 12i across c and 5.5 + 13i along c."]}, "run_times": {"this_property": ["r²SCAN single point with independent-particle optics (8 atoms, 7×7×7 k-mesh, 160 bands, k·p interpolation between the k-points): 3.2 min on 4 vCPUs (Intel Xeon)."]}}